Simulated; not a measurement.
{"formula": "TlInSe2", "space_group": "I4/mcm", "property": "relaxed structure and ground state", "method": {"name": "PBE", "program": "VASP 6.6.1", "in_general": "The crystal is relaxed with density functional theory in VASP, a plane-wave PAW code, using PBE, a GGA functional, with spin. DFT starts from a learned potential's guess (PET-MAD or PET-OMat) where that lies near the starting structure, and from the starting structure too where the guess goes far. A few collinear magnetic orders are tried wherever a moment survives, and the relaxation keeps the starting symmetry unless such an order lowers it. All this is at 0 K, for perfectly ordered crystals, without zero-point energy, spin–orbit coupling, a Hubbard U or long-range dispersion forces. VASP gives the energies, forces and stresses, and our own optimiser moves the atoms and the cell, with the stress corrected for the finite cutoff.", "caveats": ["Spin–orbit coupling, which is left out, may narrow or close this gap. In our tests on 202 insulators with thallium, pooled over methods from PBE and r²SCAN to hybrids and G₀W₀, it took 0.15 eV off the gap in the median, and up to 1.0."]}, "structure": {"cell": {"a": 8.275, "c": 6.967}, "sites": [["Tl", "4a", 0, 0, 0.25], ["In", "4b", 0, 0.5, 0.25], ["Se", "8h", 0.1706, 0.6706, 0]], "relaxed_in": "PBE", "starting_structure": "a measured one from the Crystallography Open Database", "before_relaxation": {"space_group": "I4/mcm", "cell": {"a": 8.064, "c": 6.833}, "sites": [["Tl", "4a", 0, 0, 0.25], ["In", "4b", 0, 0.5, 0.25], ["Se", "8h", 0.174, 0.674, 0]]}}, "values": {"volume_Å3_per_atom": 29.82, "density_g_per_cm3": 6.64, "formation_energy_eV_per_atom": -0.526, "band_gap_eV": 0.74, "least_direct_gap_eV": 0.74, "magnetic_order": "none"}, "measured": ["Measured at an unlisted temperature: a = 8.064 Å and c = 6.833 Å (Banys et al., Materials Letters 9, 269, 1990; COD 1537727). The relaxed volume is 7.4% larger. In the measured cell, the relaxed fractional coordinates put every atom within 0.04 Å of its measured place."], "notes_on_the_results": {"notes": ["Relaxed TlInSe₂: space group I4/mcm, 8 atoms in the primitive cell, 29.82 Å³ per atom, 6.64 g/cm³", "Neighbours: Tl has 2 Tl at 3.48 Å and 8 Se at 3.53 Å [TlSe₈ square antiprism]. In has 4 Se at 2.65 Å [InSe₄ tetrahedron, angles 98 to 116°]. Se has 2 In at 2.65 Å (82° apart) and 4 Tl at 3.53 Å. The shortest In–In distance is 3.48 Å.", "Formation energy: −0.526 eV per atom, from hcp Tl (space group P6_3/mmc), tetragonal In (space group I4/mmm) and trigonal Se (space group P3_121).", "Magnetism: no moments survive from a start with parallel spins.", "Band gap (PBE): 0.74 eV, direct, at the zone-boundary point k = (1, 0, 0). Spin–orbit coupling, which is left out, may narrow or close this gap. In our tests on 202 insulators with thallium, pooled over methods from PBE and r²SCAN to hybrids and G₀W₀, it took 0.15 eV off the gap in the median, and up to 1.0. Here k is in the reciprocal axes of the conventional cell."]}, "run_times": {"this_calculation": ["VASP, PBE single point (8 atoms, 3×3×3 k-mesh, spin-polarised, light settings): 37 s on 16 vCPUs (AMD EPYC).", "The learned potential PET-OMat, finite-difference Hessian to precondition DFT's relaxation, 2 runs (8 atoms): 9 to 10 s each on 4 vCPUs (AMD EPYC).", "VASP, PBE relaxation, 2 runs (8 atoms, 3 steps): 38 s (3×3×3 k-mesh) and 98 s (5×5×5 k-mesh) on 16 vCPUs (AMD EPYC).", "VASP, PBE single point with band energies (8 atoms, 45 k-points, bands at 39 k-points): 1.8 min on 16 vCPUs (Intel Xeon).", "Together these used 76 vCPU-minutes."]}}